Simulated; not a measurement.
{"formula": "AcPdSi3", "space_group": "I4mm", "property": "relaxed structure and formation energy", "method": {"name": "r²SCAN", "program": "dft", "known_error": "On alloys and other crystals with few anions or none in our tests, it missed measured formation enthalpies by 0.05 eV per atom and volumes by 1.5% on average."}, "notes": ["A learned potential took the relaxation's first steps, and DFT finished it. No distortion of lower symmetry was looked for, except any that an order of spins or orbitals brings, so the crystal may be unstable against one.", "The values with spin–orbit coupling rest on a further run, with no atom moved. All the others leave it out.", "The hull is built from a list of measured and predicted phases of these elements, in the same method. Most of those were relaxed by a learned potential and then loosely by DFT, which in a few left the potential's cell as it was.", "In our tests the cohesive energies of 22 transition metals missed by 0.4 eV per atom on average, and a compound carries its elements' errors in proportion.", "The states at the Fermi level are averaged over about 0.1 eV.", "A label such as Si1 counts that element's sites, in the structure's order.", "The formation energy is relative to fcc Ac, fcc Pd (ferromagnetic in r²SCAN, unlike the real metal; the moments lower that metal by about 10 meV per Pd atom) and diamond Si.", "Our list of phases has no other structure of this formula, so none was compared.", "Actinium has no stable isotope, so this crystal is radioactive."], "structure": {"cell": {"a": 4.433, "c": 9.834}, "sites": [["Ac", "2a", 0, 0, 0], ["Pd", "2a", 0, 0, 0.3542], ["Si", "2a", 0, 0, 0.6121], ["Si", "4b", 0, 0.5, 0.2435]], "relaxed_in": "r²SCAN", "before_relaxation": {"source": "a calculated one from the Alexandria database", "space_group": "I4mm", "cell": {"a": 4.46, "c": 9.773}, "sites": [["Ac", "2a", 0, 0, 0], ["Pd", "2a", 0, 0, 0.3562], ["Si", "2a", 0, 0, 0.6154], ["Si", "4b", 0, 0.5, 0.243]]}}, "values": {"formation_energy_eV_per_atom": -0.677, "energy_above_hull_meV_per_atom": 0, "cohesive_energy_eV_per_atom": 5.0, "band_gap_eV": 0.0, "states_at_fermi_level_per_eV_per_atom": 0.23, "unenhanced_sommerfeld_coefficient_mJ_per_K2_per_mol_of_atoms": 0.55, "density_g_per_cm3": 7.18, "volume_Å3_per_atom": 19.32, "magnetic_order": "none", "formation_energy_with_spin_orbit_eV_per_atom": -0.675, "band_gap_with_spin_orbit_eV": 0.0, "states_at_fermi_level_with_spin_orbit_per_eV_per_atom": 0.23, "dimensions_of_bonding": 3, "is_polar": true, "nearest_neighbours_Å": {"Pd–Si": 2.47, "Ac–Si": 3.26}, "neighbours": {"Ac": "12 Si (4 at 3.26, 4 at 3.32 and 4 at 3.36 Å) and 5 Pd (4 at 3.45 and 1 at 3.48 Å) [1 more Si at 3.81 Å]", "Pd": "5 Si (4 at 2.47 and 1 at 2.54 Å) and 5 Ac (4 at 3.45 and 1 at 3.48 Å)", "Si1": "1 Pd at 2.54 Å, 4 Si at 2.57 Å and 4 Ac at 3.32 Å [1 more Ac at 3.81 Å]", "Si2": "2 Pd at 2.47 Å, 2 Si at 2.57 Å and 4 Ac (2 at 3.26 and 2 at 3.36 Å) [4 more Si at 3.13 Å]"}, "lowest_mixture_of_other_formulas": [{"formula": "Ac2Pd3Si5", "space_group": "Ibam", "share_of_atoms": 0.5, "formation_energy_eV_per_atom": -0.795, "structure_is_by_analogy": true}, {"formula": "Ac2PdSi3", "space_group": "P6/mmm", "share_of_atoms": 0.3, "formation_energy_eV_per_atom": -0.905, "structure_is_by_analogy": true}, {"formula": "Si", "share_of_atoms": 0.2}], "energy_above_that_mixture_meV_per_atom": -8}, "notes_on_the_results": {"notes": ["The relaxed crystal is itself among the listed phases, one from Alexandria.", "No lower state came from starting with parallel spins."]}, "run_times": {"relaxation_and_ground_state": ["The learned potential PET-MAD, first guess at the structure, which DFT may not use (5 atoms): 13 s on 4 vCPUs (AMD EPYC).", "r²SCAN single point, 5 runs (5 atoms): from 6 s (400 k-points, light settings) to 28 s (5×5×5 k-mesh, spin-polarised) on 4 vCPUs, summing to 71 s.", "r²SCAN relaxation, 2 runs (5 atoms): 26 s (400 k-points, 5 steps) and 70 s (972 k-points, 4 steps) on 4 vCPUs (Intel Xeon 6975P-C).", "r²SCAN single point with band energies (5 atoms, 512 k-points, bands at 199 k-points): 33 s on 4 vCPUs (AMD EPYC 7R32).", "r²SCAN single point with density of states (5 atoms, 243 k-points, 1,944-point k-mesh for the density of states): 14 s on 4 vCPUs (Intel Xeon).", "r²SCAN+SOC single point with density of states (5 atoms, 243 k-points, 1,944-point k-mesh for the density of states): 93 s on 4 vCPUs (Intel Xeon).", "Together these used 21 vCPU-minutes."]}}